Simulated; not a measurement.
{"formula": "As2O5", "space_group": "P2_12_12_1", "property": "point defect", "of": {"defect": "Mn on As's site", "site": ["As", "4a", 0.1156, 0.0326, 0.284]}, "method": {"name": "r²SCAN supercell at one k-point, searched from several starting structures in PBEsol, relaxed in VASP, given its energies by single points in our DFT code, corrected for its size, and set against HSE06's band edges", "program": "VASP 6.6.1 for the supercells' structures, with our DFT code for their energies, our DFT code for the band edges and the permittivity, and pydefect 0.10.1 for the correction", "known_error": "Twenty-nine levels of Ti to Cu, nearly all in tetrahedral semiconductors, were 0.2 eV from measured ones on average, but both in gaps of over 3.5 eV were 0.8 too high; formation energies were 0.5 eV off for Schottky and Frenkel pairs, nearly all in halides, and a like calculation of neutral oxygen vacancies was 0.8 eV off. All those tests but the oxygen vacancies' had VASP's energies for the supercells, and not our DFT code's. The cells weren't relaxed again in our DFT code, which would usually change the energies only slightly. A capture's relaxation and emission peak are more sensitive to that."}, "notes": ["Where Mn has a partly filled d or f shell, its levels are less sure, since r²SCAN misplaces such a shell.", "The remaining notes are on the crystal's structure and ground state.", "The gap in r²SCAN is typically 20 to 30% too narrow, by our tests."], "caution": "Some of these results are doubtful; see the notes after them.", "structure": {"cell": {"a": 4.643, "b": 8.49, "c": 8.692}, "sites": [["As", "4a", 0.1156, 0.0326, 0.284], ["As", "4a", 0.1221, 0.6528, 0.902], ["O", "4a", 0.0492, 0.0049, 0.4748], ["O", "4a", 0.0965, 0.3161, 0.5408], ["O", "4a", 0.1392, 0.1088, 0.7538], ["O", "4a", 0.1755, 0.52, 0.3306], ["O", "4a", 0.2109, 0.2233, 0.2525]], "relaxed_in": "r²SCAN", "starting_structure": "a measured one from the Crystallography Open Database"}, "values": {"host_band_gap_eV": 3.77, "stable_charges": [2, 1, 0, -1], "transition_levels": [{"charges": "+2/+1", "above_valence_band_eV": 0.61, "below_conduction_band_eV": 3.16}, {"charges": "+1/0", "above_valence_band_eV": 1.41, "below_conduction_band_eV": 2.36}, {"charges": "0/-1", "above_valence_band_eV": 2.99, "below_conduction_band_eV": 0.78}], "formation_energy_with_fermi_level_at_valence_band_top_eV": {"+2": 0.23, "+1": 0.84, "0": 2.25, "-1": 5.24, "-2": 9.1}, "formation_energy_with_fermi_level_in_mid_gap_eV": 2.25, "growth_for_these_energies": {"chemical_potentials_from_elements_at_0_K_eV": {"Mn": -4.23, "As": -1.65}, "in_equilibrium_with": ["solid AsO₂ from the Materials Project", "solid MnAs₂O₆ from the Materials Project"]}, "unpaired_electrons": {"+2": 0, "+1": 1, "0": 2, "-1": 3}, "capture_of_a_carrier": {"charge_before": 1, "captures": "electron", "zero_phonon_line_eV": 2.36, "relaxation_energy_eV": 0.83, "mean_phonon_energy_meV": 85, "huang_rhys_factor": 9.7, "classical_barrier_to_nonradiative_capture_eV": 0.71, "emission_peak_if_radiative_eV": 1.53, "emission_width_at_300_K_eV": 0.65}}, "ground_state": {"method": "r²SCAN", "program": "our DFT code", "energy_above_hull_meV_per_atom": 0, "magnetic_order": "none"}, "notes_on_the_results": {"notes": ["Charges from +2 to −2 were calculated, in a supercell of 84 atoms whose images lie 9.7 Å apart. There, at one mean-value k-point, away from Γ, VASP relaxed 28 defect structures with PBEsol, and then, with r²SCAN, the best at each charge that the defect held. A relaxation stops, often at its first step in the second functional, once it is predicted to gain under 4 meV more in the first or 8 meV in the second, and that gain is counted. One that runs out of steps may have up to 50 meV left. The size correction (after Kumagai and Oba) uses a static permittivity of 7.9 to 10.5 by axis. Of two sites it is on the one that is lowest at a charge of +2, by 1.21 eV in PBEsol. Its other charges were started only there, and on another site its levels may differ.", "Aligned by the mean electrostatic potential, HSE06's valence-band top lies 0.91 eV below r²SCAN's, and its conduction-band bottom 0.38 eV above r²SCAN's, whose gap is 2.48 eV with the supercell's settings. Unless it is said below, a deep level stays put while those edges move, so its depth changes by that edge's shift.", "The formation energies and levels are from single points in our DFT code with r²SCAN, at the same k-point, on the structures that VASP relaxed: the perfect cell's and the defect's at charges of +2, +1, 0, −1 and −2. The elements' energies are our DFT code's too, as the chemical potentials are. The structures, the spins, the orbitals that decide which states count and the relaxation that follows a capture are VASP's. So are r²SCAN's own gap and band edges above, and the energy by which the perfect crystal traps a carrier, which therefore compares only roughly with the energies here.", "At a charge of +2, it has 4 O at 1.62 Å, where As had 4 O at 1.68 to 1.70 Å. At a charge of +1, with one unpaired electron and 89% of the atoms' spin on one Mn, it has 4 O at 1.63 to 1.66 Å, where As had 4 O at 1.68 to 1.70 Å. At a charge of 0, with two unpaired electrons and 88% of the atoms' spin on one Mn, it has 4 O at 1.67 to 1.71 Å, where As had 4 O at 1.68 to 1.70 Å. At a charge of −1, with three unpaired electrons and 91% of the atoms' spin on one Mn, it has 4 O at 1.73 to 1.77 Å, where As had 4 O at 1.68 to 1.70 Å.", "By these energies the crystal can't form from O₂ at 1000 K and 1 bar (−1.10 eV for O), so the growth that needs the least of that gas is taken, whether or not it is the best.", "At a charge of +1 the defect can capture an electron from the conduction-band bottom, which frees 2.36 eV. The atoms then move, by 1.4 amu^½ Å in mass-weighted distance, and give 0.83 eV to phonons, so the emission peaks at 1.53 eV. Of that relaxation, 0.33 eV is the correction for the cell's size, mostly for the ions' polarisation beyond it. The motion and its forces are only those within the cell. By the forces that set off that motion, the phonons' mean energy is 85 meV, and so the Huang–Rhys factor is 9.7. That makes the band 0.62 eV wide at half its height in the cold, and 0.65 eV at 300 K. The two states' parabolas cross 0.71 eV up, which is the classical barrier to capture without light. Any error in HSE06's gap passes into these energies. Stiff modes rule the phonons' mean energy, so the Huang–Rhys factor is a lower bound. This isn't the light of a transition within Mn's own d or f shells, which wasn't calculated. In our tests in GaN, this method's emission peaks were 0.15 to 0.9 eV too low.", "The level (+2/+1) lies inside r²SCAN's own valence band, and would leave the gap if it moved with that edge to HSE06's. By this method, the last hole at a charge of +2 is bound hardly more deeply, if at all, than one that traps itself in the perfect crystal, which gains 0.84 eV with its self-interaction avoided. So it may belong or pass to the host, and that charge may not be stable. Only the nearest neighbours are listed, so longer bonds may be left out. HSE06 often makes so wide a gap too narrow, by a few tenths of an eV or, in the widest, by over 2 eV, so levels may lie further from one edge or both than is given, and one just inside the true gap may be missed. The edges' error also passes into the formation energies of charged states, and of those with a shallow or localised carrier."]}, "run_times": {"this_property": ["Our DFT code, r²SCAN single point (28 atoms, 45 k-points): 20 s on 4 vCPUs (Intel Xeon).", "Our DFT code, HSE06 single point (28 atoms, 45 k-points): 86 s on 16 vCPUs (AMD EPYC).", "Our DFT code, r²SCAN single point with band energies (28 atoms, 72 k-points, bands at 4 k-points): 37 s on 4 vCPUs (Intel Xeon).", "Our DFT code, r²SCAN DFPT Γ-point phonons, permittivity and Born charges with their ground state (28 atoms, 54 k-points, further k-points of its own for the field's response): 2.8 min on 16 vCPUs (AMD EPYC).", "pydefect, finite-size charge corrections, 28 runs: 2 to 3 s each on 4 vCPUs (AMD EPYC), summing to 73 s.", "Our DFT code, r²SCAN single point, 6 runs (84 atoms, 1 k-point): from 24 s to 65 s (spin-polarised) on 4 vCPUs (Intel Xeon), summing to 5.0 min.", "Its runs, timed or not, include those on the perfect crystal, and any on an element, but not those behind its hull of competing phases."]}}